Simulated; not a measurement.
{"film": "amorphous In–Ga oxide (In:Ga = 3:1)", "defect": "two H in an oxygen vacancy", "series": "Pairs of H in oxygen vacancies in amorphous In–Ga oxide (In:Ga = 3:1), from site to site", "method": "Plane-wave PAW DFT in our DFT code, at the one k-point (¼, ¼, ¼) and at the film's own fixed lattice. r²SCAN found the structures, with the middle of a smooth cutoff at 330 eV in the searches and then at 540 eV. HSE06, DD-PBE0 and HISS are single points at those structures, at 510 eV. DD-PBE0 has 1/ε∞ = 0.255 of exact exchange, by the film's calculated ε∞, and HISS is a double range-separated hybrid. An even number of electrons was relaxed without spin, and then tested for a lower magnetic state in r²SCAN, but in the hybrids only at saddles with a narrow gap. \"HSE06, relaxed\" is no single point, but has each structure converged again in HSE06. At each charge DFT relaxed starting structures about the site, and for a full shell that stayed there a learned potential proposed more. The lowest form at the site was taken, which needn't be the lowest in the cell. Where hops were searched, it then settled, step by step, into any lower minimum that it reaches with its electrons kept, either over less than 0.2 eV or, if that minimum is no hop away, by a way no higher than its lowest hop. Values are for the settled form unless they say otherwise. At charge 0 only forms with both H on metals were searched, and others may lie lower. At +2, which was searched less widely, the pair is H₂, or one H on metal with a hydroxyl near it. A formation energy has the Fermi level at the conduction edge, counts O from ½O₂ and H from ½H₂ at rest, and has Kumagai and Oba's correction for a charge's images. A level (q/q′) is the Fermi level at which those charges tie. Levels are counted from the same method's conduction edge in the perfect cell, with its atoms at rest, so a negative one is in the gap and a positive one in the band. That edge is at Γ, from a 2×2×2 mesh. Electrons that spread over more than a quarter of the atoms are the band's, and give no value. Atoms' shares and charges, lengths and harmonic wavenumbers are r²SCAN's. A free energy adds the ideal gas and three modes for each atom that comes or goes, and no other change in the film's vibrations or edges. To see whether the glass itself had relaxed, each full shell's form was undone, with any missing O put back in the best of up to 25 holes. A form one hop away wasn't, and may include such a gain. It's the end of one of the lowest few hops, and others may end lower. In, Ga and Zn count as bonded to O within 2.65, 2.35 and 2.5 Å, and to H within 2.45, 2.2 and 2.25. A bond to O is broken or made if it passes that by 0.15 Å on both sides. Coordinates are in Å from the O, the vacant site, the H or the middle of two H.", "film's_making": "The film is modelled by 8 cubic, periodic and stoichiometric cells of 180 atoms, with no surface and no hydrogen of their own. A learned potential cooled each from a melt, at 10 K/ps from 1,900 to 700 K, at no pressure. r²SCAN relaxed the cells to zero pressure, though a cube keeps a shear stress of about 1 GPa, and aged them: it put a vacancy (neutral, and +2) or a proton at each O, or a hydride beside each metal atom, relaxed, undid that and relaxed again, and kept any form that was over 0.04 eV lower with no O–O or metal–metal bond. A wider search can still find lower ones. A sputtered or ALD film isn't made so, and its structure may differ.", "known_errors": "At 34 sites r²SCAN's search was repeated with twice the effort and another seed. Of their 60 forms, 49 kept their energy within 0.05 eV. Seven came out lower, by up to 0.4 eV (about 30% of r²SCAN's gap), and four higher, by up to 0.75. Forms in five compositions were relaxed again in cells eight times as large, in r²SCAN at the lower cutoff and with no new search. Some bare vacancies then gave their electrons to the band, and fell by 0.4 to 1.5 eV (30% of r²SCAN's gap or more), so the small cell can hold forms that a film wouldn't. They were all three neutral ones whose filled level lay within 0.3 eV of the conduction edge, three of 13 from there to 0.7, and seven of nine at +1 within 0.6, but none of 13 deeper forms. With electrons kept at the defect, 39 levels moved by 0.05 eV (root mean square; 4% of that gap), and 81 formation energies by 0.06, but 20 others, in which more than five atoms move over 0.5 Å, by 0.18 (15%). At the same structures, 16 r²SCAN levels differed in VASP by 0.04 eV, and 40 formation energies by 0.07 (root mean squares; 3 and 5% of the gap). From each method's conduction edge, 29 levels lay on average 0.57 eV higher in r²SCAN than in the RPA with G₀W₀'s edge, and 0.40 higher in HSE06 (19 and 14% of G₀W₀'s gap). DD-PBE0's and HISS's differed from the RPA's by 2 and 5% of it (root mean squares), though their gaps are 17% wider.", "lab_check": "We found no measured thermodynamic level or formation energy of this defect in an amorphous film, so those and their trends with composition are unchecked. HSE06's gap of amorphous InGaZnO₄ is 21% under measured ones, and DD-PBE0's and HISS's are 8 to 9% over.", "cell": {"atoms": "In54 Ga18 O108", "side_Å": 13.28, "film's_density_g/cm³": 6.51}, "site": "cell 6, site 172 (In3Ga), an O that was chosen at random, apart from its cell's others", "that_O_in_the_perfect_film": {"its_metals_(and_how_many_O_each_has)": "Ga at 1.97 Å (6 O), In at 2.12 Å (6 O), In at 2.19 Å (6 O), In at 2.32 Å (6 O)", "Bader_charge_e": -1.3, "electron's_potential_energy_over_the_mean_at_O_eV": 0.42, "atoms_within_3.5_Å_xyz": "O 0.00 0.00 0.00; Ga -0.84 1.45 -1.03; In 0.01 -1.48 -1.52; In -1.55 -0.85 1.29; In 0.90 1.29 1.70; O -2.48 0.94 0.06; O -0.95 0.23 -2.51; O 1.73 -0.60 2.04; O -0.47 2.74 0.42; O -0.96 0.87 2.54; O -0.94 -2.73 0.08; O 2.26 2.19 0.54; O 0.68 2.36 -2.05; O 1.70 -0.85 -2.60; In 3.19 -0.98 0.69"}, "cell's_gap_eV": {"r²SCAN": 1.39, "HSE06": 2.37, "DD-PBE0": 3.1, "HISS": 3.29, "HSE06, relaxed": 2.41}, "calculated_static_permittivity_in_the_correction": 15.0, "charges": [{"charge": "+2", "starting_structures": "31", "hydrogen_is": "one H on metal and a hydroxyl", "hydrogen": [{"nearest_O_Å": 2.55, "its_metals": "In at 1.92 Å (5 O), In at 2.07 Å (6 O)", "other_H_Å": 3.608, "Bader_charge_e": -0.48}, {"nearest_O_Å": 0.97, "next_O_Å": 2.29, "between_those_O_Å": 2.82, "nearest_O's_metals": "In at 2.21 Å (5 O), In at 2.24 Å (6 O), In at 2.25 Å (6 O)", "other_H_Å": 3.608, "Bader_charge_e": 0.58}], "from_the_chosen_site_Å": 2.03, "film's_change": {"furthest_move": "O by 0.23 Å"}, "H's_wavenumbers_cm⁻¹": [3681, 1244, 891, 858, 776, 677], "formation_energy_eV": {"r²SCAN": 1.81, "HSE06": 1.9, "DD-PBE0": 2.55, "HISS": 2.87, "HSE06, relaxed": 1.96}, "of_which_the_images'_correction_in_r²SCAN_eV": 0.39, "to_add_for_a_free_energy_eV": {"for its O, against 0.2 bar of O₂": {"100 °C": -0.4}, "for its H, against 0.05 bar of H₂": {"100 °C": 0.74}, "note": "Those two gases can't be in equilibrium together. In H₂, water sets a far lower potential for O, which wasn't calculated."}}, {"charge": "+1", "starting_structures": "2, of which 2 gave electrons to the conduction band", "no_form": "r²SCAN found none here, and the hybrids weren't tried."}, {"charge": "0", "starting_structures": "39", "hydrogen_is": "two H on metals", "hydrogen": [{"nearest_O_Å": 2.445, "its_metals": "In at 1.87 Å (6 O), In at 2.14 Å (5 O)", "other_H_Å": 2.201, "Bader_charge_e": -0.49}, {"nearest_O_Å": 2.405, "its_metals": "In at 1.84 Å (5 O), In at 1.86 Å (5 O)", "other_H_Å": 2.201, "Bader_charge_e": -0.43}], "from_the_chosen_site_Å": 0.82, "film's_change": {"furthest_move": "O by 0.53 Å", "move_over_0.5_Å": "1 O"}, "atoms_within_3.5_Å_xyz": "H -0.99 0.38 0.30; H 0.99 -0.38 -0.30; In -0.48 -0.95 -1.29; O 0.99 -0.07 2.21; In 2.46 -0.55 0.79; In -2.22 -0.35 1.49; O -1.54 -2.23 0.27; In 0.30 1.87 1.98; O -1.52 0.73 -2.20; Ga -1.60 2.09 -0.94; O 0.99 -0.34 -2.71; O 1.59 2.64 0.65; O 1.95 -2.62 0.74; O -1.07 3.15 0.58; O -1.59 1.39 2.70; O 0.00 2.89 -1.88; O -3.14 1.54 0.18", "H's_wavenumbers_cm⁻¹": [1767, 1315, 932, 822, 691, 588], "formation_energy_eV": {"r²SCAN": 4.41, "HSE06": 4.22, "DD-PBE0": 4.23, "HISS": 4.47, "HSE06, relaxed": 4.21}, "a_lower_form_one_hop_away": {"hop": "from two H on metals to one H on metal and a hydroxyl", "barrier_in_r²SCAN_eV": 0.91, "formation_energy_eV": {"r²SCAN": 3.9, "HSE06": 3.6, "DD-PBE0": 3.62, "HISS": 3.92, "HSE06, relaxed": 3.58}}, "to_add_for_a_free_energy_eV": {"for its O, against 0.2 bar of O₂": {"100 °C": -0.4}, "for its H, against 0.05 bar of H₂": {"100 °C": 0.61, "250 °C": 0.85}, "note": "Those two gases can't be in equilibrium together. In H₂, water sets a far lower potential for O, which wasn't calculated."}}], "level_(+2/0)_from_the_conduction_edge_eV": {"r²SCAN": 1.3, "HSE06": 1.16, "DD-PBE0": 0.84, "HISS": 0.8, "HSE06, relaxed": 1.12}, "that_level_with_the_lower_forms_one_hop_away_eV": {"r²SCAN": 1.04, "HSE06": 0.85, "DD-PBE0": 0.53, "HISS": 0.52, "HSE06, relaxed": 0.81}, "stable_charge_at_the_conduction_edge,_before_any_hop": {"r²SCAN": "+2", "HSE06": "+2", "DD-PBE0": "+2", "HISS": "+2", "HSE06, relaxed": "+2"}, "those_methods_agree_on_it": true, "formation_energy_of_this_site's_vacancy_with_no_H,_before_any_settling_elsewhere,_by_charge_eV": {"+2": {"r²SCAN": 1.9, "HSE06": 1.75, "DD-PBE0": 2.39, "HISS": 2.45, "HSE06, relaxed": 1.79}}, "energy_of_filling_it_from_H₂,_for_each_H,_with_electrons_at_the_conduction_edge_eV": {"from charge +2 to 0": {"r²SCAN": 1.26, "HSE06": 1.24, "DD-PBE0": 0.92, "HISS": 1.01, "HSE06, relaxed": 1.21}}, "note_on_the_runs": "A run of rough relaxations has up to four, with the time of all and the steps of the longest.", "run_times": ["rough r²SCAN relaxations of a search, in our DFT code, 23 runs (180 to 181 atoms): 61 to 705 s each on 8 vCPUs (AMD EPYC).", "relaxations with a learned potential, and not DFT, 2 runs (181 atoms): 9 s each on one shared H100.", "r²SCAN relaxation and single point, in our DFT code, 3 runs (180 to 181 atoms): 277 to 287 s each on 8 vCPUs (AMD EPYC).", "single points in HSE06, DD-PBE0, HISS, with the search for lower states, in our DFT code, 3 runs (180 to 181 atoms): 37 to 41 s each on one H200.", "HSE06 relaxation and single point, in our DFT code, 3 runs (180 to 181 atoms): 20 to 28 s each on one H200.", "r²SCAN force constants by finite differences, in our DFT code, 3 runs (180 to 181 atoms): 361 to 794 s each on 8 vCPUs (AMD EPYC).", "the molecule O₂ in each method, in our DFT code (2 atoms): 43 s on one H200.", "the molecule H₂ in each method, in our DFT code (2 atoms): 44 s on one H200.", "single points in r²SCAN, HSE06, DD-PBE0, HISS, with the search for lower states, in our DFT code (180 atoms): 144 s on one H200.", "single points in HSE06, with the search for lower states, in our DFT code (180 atoms): 40 s on one H200."]}